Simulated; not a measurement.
{"formula": "SrGe4O9", "space_group": "P321", "property": "core-level shift in X-ray photoemission", "of": {"line": "O 1s", "reference": "IrO₂, in space group 136"}, "method": {"name": "r²SCAN without spin–orbit coupling, with a core electron taken out of one atom in a supercell of 84 atoms, and the valence electrons relaxed (ΔSCF). Our own script subtracts the reference crystal's result", "program": "VASP 6.6.1, with our DFT code and pydefect 0.10.1 for a charged supercell's images", "known_error": "In our tests on 16 lines of oxides with a gap, 11 shifts were 0.4 to 1.5 eV above the measured ones, by 1.1 on average, and the others, which were Ti's and those of the narrow-gap Bi₂O₂Se, were up to 0.8 below them."}, "notes": ["The hole leaves the supercell charged. The screening part includes a correction of +0.63 eV for its periodic images, with the electrons' permittivity of 3.2 that our DFT code gives in r²SCAN.", "Counted from the valence band's top, as the known error's measurements of such crystals are too, a shift tells as much of that top as of the atom's charge. Counted from the Fermi level, as most spectra are, the line would lie higher by up to that top's real distance from the conduction band. The top is r²SCAN's, whose error differs between kinds of state, so a small shift between two crystals with unlike tops may be the functional's.", "The sites of O are numbered as the structure lists them, and a value without a site is the mean over its atoms.", "A positive shift is a higher binding energy than the reference's. The initial-state part is from the level's depth in the ground state, and the screening part is positive where the hole is screened less well than in the reference. Satellites, vibrations and surfaces are left out.", "The level's depth is from the crystal's own cell, and the screening part from two runs of the supercell with the same settings, with the hole and without. There the hole's atom is a species of its own, and the others may have softer PAW files.", "The reference was calculated at its measured structure.", "The remaining notes are on the crystal's structure and ground state.", "The gap in r²SCAN is typically 20 to 30% too narrow, by our tests."], "structure": {"cell": {"a": 11.376, "c": 4.77}, "sites": [["Sr", "3e", 0.3273, 0, 0], ["Ge", "1a", 0, 0, 0], ["Ge", "2d", "1/3", "2/3", 0.1077], ["Ge", "3f", 0.8204, 0, 0.5], ["Ge", "6g", 0.1499, 0.659, 0.6008], ["O", "3f", 0.5111, 0, 0.5], ["O", "6g", 0.0608, 0.1545, 0.237], ["O", "6g", 0.1101, 0.785, 0.7057], ["O", "6g", 0.1799, 0.5776, 0.8787], ["O", "6g", 0.2499, 0.5106, 0.3287]], "relaxed_in": "r²SCAN", "starting_structure": "a measured one from the Crystallography Open Database"}, "values": {"binding_energy_from_the_valence_band_top_eV": 528.62, "binding_energy_shift_eV": -1.38, "initial_state_part_eV": -3.51, "screening_part_eV": 2.13, "binding_energy_from_the_valence_band_top_by_site_eV": {"O1": 528.89, "O2": 528.52, "O3": 529.01, "O4": 528.46, "O5": 528.34}, "binding_energy_shift_by_site_eV": {"O1": -1.11, "O2": -1.48, "O3": -0.99, "O4": -1.54, "O5": -1.66}, "initial_state_part_by_site_eV": {"O1": -3.34, "O2": -3.53, "O3": -3.18, "O4": -3.67, "O5": -3.75}, "screening_part_by_site_eV": {"O1": 2.24, "O2": 2.05, "O3": 2.19, "O4": 2.13, "O5": 2.09}, "counted_from": "the valence band's top", "reference_counted_from": "the Fermi level"}, "ground_state": {"method": "r²SCAN", "program": "our DFT code", "energy_above_hull_meV_per_atom": 0, "magnetic_order": "none"}, "run_times": {"this_property": ["Our DFT code, r²SCAN DFPT permittivity and Born charges with their ground state (42 atoms, 20 k-points, 20-point k-mesh for the density and further k-points of its own for the field's response): 41 s on 16 vCPUs (AMD EPYC).", "pydefect, image-charge correction: 2 s on 4 vCPUs (AMD EPYC).", "Its runs, timed or not, include those on its reference."]}}